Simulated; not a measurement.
{"fragment": "CH2C(O)CHNCH2O", "formula": "C4H5NO2", "face": "Cu(111)", "about": "Part of a network of reactions for the thermal atomic layer deposition of Cu on itself. The slab was cut from the crystal at rev-vdW-DF2's lattice (a = 3.608 Å), and is 6.2 Å thick, with its lowest 50% of atoms held. In rev-vdW-DF2's tests of this slab with Cl, CO and an adatom, a finer k-mesh than the energies' moved an energy of adsorption by up to 0.02 eV (1.4%), a wider cell (where the site was the same) by 0.03 eV (2.2%), and more held layers by 0.04 eV (3.0%), where the percentages are of those energies' mean size.", "method": "Plane-wave PAW DFT. rev-vdW-DF2 made the structures and vibrations, from starts that learned potentials proposed, and r²SCAN+rVV10, optB88-vdW and RPBE are single points on those structures. optB88-vdW is close kin to rev-vdW-DF2, so their agreement shows little, and RPBE has no dispersion, so it binds large fragments too weakly. A star marks what is adsorbed. Each fragment is alone in its cell on a clean face, where a film that grows is crowded and rough. Energies are electronic, with no zero-point energy unless they say so. The slab is Cu64, with its lowest 32 atoms held, in a cell of 0.90 nm² by 25 Å, with a dipole correction. Its k-mesh is 2×2 shifted for structures and 4×4 shifted for energies, which are extrapolated from a Gaussian smearing of 0.2 eV. Each energy had a search for lower electronic states. rev-vdW-DF2's also tested for a magnet, and the other methods have spin only where it found one. Free molecules and solids were relaxed in rev-vdW-DF2 too, in cells and meshes of their own, and each method has one cutoff for them and the slab. Atoms count as bonded within 1.22 times the sum of their covalent radii plus 0.1 Å, and hollows of different stacking aren't told apart. Wavenumbers are with the slab held still, so by the reduced mass the stretch of a bond to one of its atoms is too low, by up to about half where that atom is much the lighter.", "search": "The learned potential PET-MAD relaxed 112 starts, which were made by docking it at random sites. It then tried 96 changes to the lowest. Another learned potential relaxed 144 more starts. DFT relaxed 5 of the proposed structures.", "known_errors": ["Against 9 binding energies of H, O and small molecules on Ru, Rh and Ir, derived from measurements, the mean absolute error was 0.33 eV (29% of the mean size) in rev-vdW-DF2, 0.49 (43%) in r²SCAN+rVV10, 0.33 (29%) in optB88-vdW and 0.29 (25%) in RPBE. In rev-vdW-DF2, all of them were too strong. RPBE's error is mostly that of NH₃ and two alkanes, which it binds too weakly or not at all. In rev-vdW-DF2, 7 differences between them of over 0.2 eV (0.61 on average) were 25% off, and 100% had the right sign. So rev-vdW-DF2 missed our pass mark (0.2 eV and 25%, with differences under 50% off and 85% right in sign). Trends between faces are barely tested. No measured case had a halogen, a precursor or a large ligand, or was on Mo or a compound.", "A random 75 early fragments were searched again, about three times as hard and from another seed. In rev-vdW-DF2 that found a state over 0.1 eV lower (3% of a mean formation energy) in 6 of them, by at most 0.8 eV. The larger ones among them had had about 50 to 65 starts on PET-MAD, where later ones have 112."], "first_starts_that_became_something_else_on_PET-MAD": {"CH2C(O)CHNCHO* + H*": 7, "cyclo[C(CH2)(O)CHNCH2O]*": 3}, "formation_energy_eV": {"reaction": "4 CH4(g) + 2 H2O(g) + NH3(g) → CH2C(O)CHNCH2O* + 9 H2(g)", "rev-vdW-DF2": 5.93, "r²SCAN+rVV10": 6.18, "optB88-vdW": 5.66, "RPBE": 8.22, "range": "2.56 eV, 39% of their mean size (0.52 eV without RPBE)", "signs": "agree"}, "in_rev-vdW-DF2": {"bonded": "O to 3 Cu; N to 1 Cu; O to 2 Cu", "bonds_to_the_slab_Å": {"O5–Cu(s)": [2.05, 2.07, 2.17], "N8–Cu(s)": [2.02], "O12–Cu(s)": [2.01, 2.02]}, "own_bonds_Å": {"C1–C4": 1.35, "C4–O5": 1.34, "C4–C6": 1.46, "C6–N8": 1.29, "N8–C9": 1.49, "C9–O12": 1.38}, "bader_charge_e": -1.17, "bader_charges_e": {"C1": -0.04, "C4": 0.59, "O5": -1.15, "C6": 0.63, "N8": -1.1, "C9": 0.84, "O12": -1.1}, "work_function_eV": {"clean": 5.02, "with_it": 3.88}, "d_band_centre_of_the_bonded_atoms_when_clean_eV": -2.44, "largest_move_of_a_slab_atom_Å": 0.12, "wavenumbers_cm-1": "52 84 96 160 179 225 230 270 293 304 382 411 556 586 662 676 824 900 912 934 975 1038 1084 1222 1279 1316 1336 1384 1425 1570 1580 2858 2896 2975 3071 3167", "poses_and_their_eV_above_it_on_the_structures_mesh": [["O to 3 Cu; N to 1 Cu; O to 2 Cu", 0.0], ["C to 1 Cu (×2); O to 1 Cu; N to 1 Cu; O to 2 Cu", 0.13], ["O to 3 Cu; N to 1 Cu; O to 2 Cu", 0.15], ["C to 1 Cu (×2); O to 2 Cu (×2); N to 1 Cu", 0.26]], "structure_Å": "C1 0.00 0.00 3.70; H2 0.00 -1.07 3.50; H3 0.01 0.34 4.73; C4 -0.01 0.90 2.68; O5 -0.02 0.53 1.39; C6 -0.02 2.32 2.98; H7 -0.02 2.58 4.06; N8 -0.03 3.27 2.11; C9 -0.04 4.67 2.61; H10 -0.94 4.79 3.25; H11 0.87 4.80 3.24; O12 -0.05 5.58 1.58; Cu(s) 1.34 1.12 -0.03; Cu(s) -0.05 -1.17 0.04; Cu(s) -1.42 1.11 -0.02; Cu(s) -0.04 3.25 0.09; Cu(s) -1.37 5.53 0.06; Cu(s) 1.28 5.54 0.06"}, "run_times": ["a search for a fragment's poses with the learned potential PET-MAD (76 atoms): 537 s on 16 vCPUs (Intel Xeon).", "relaxations with a learned potential, and not DFT (76 atoms): 33 s on one shared H100.", "rev-vdW-DF2 relaxation of a slab, 6 runs (64 to 76 atoms): 33 to 253 s each on 16 vCPUs (AMD EPYC, Intel Xeon).", "rev-vdW-DF2 single point on a slab, with a search for lower electronic states, 3 runs (64 to 76 atoms): 22 to 608 s each on 16 vCPUs (AMD EPYC, Intel Xeon).", "r²SCAN+rVV10 single point on a slab, with a search for lower electronic states, 2 runs (64 to 76 atoms): 210 to 769 s each on 16 vCPUs (AMD EPYC, Intel Xeon).", "optB88-vdW single point on a slab, with a search for lower electronic states, 2 runs (64 to 76 atoms): 73 to 76 s each on 16 vCPUs (AMD EPYC, Intel Xeon).", "RPBE single point on a slab, with a search for lower electronic states, 2 runs (64 to 76 atoms): 50 to 65 s each on 16 vCPUs (AMD EPYC).", "rev-vdW-DF2 force constants of an adsorbate by finite differences in the DFT code, 2 runs (76 atoms): 409 to 1,642 s each on 16 vCPUs (AMD EPYC, Intel Xeon)."]}